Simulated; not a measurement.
{"series": "Knocking Ti, kicked with any ligands of its own, off anatase TiO₂, along the normal", "what_changes": "the face and its ending, and with them the slab", "about": "These values are gathered from the members' own records, and the series may have further members that aren't given here. A pair of members is compared in the methods that have both. The methods disagree on it if two put it in opposite orders, each by more than any stated margin, and it's otherwise too close to tell if one is within that margin. Signs are counted likewise. A percentage is null where the mean size is within the margin. Agreement between methods doesn't show that they're right.", "quantities": [{"quantity": "the least kick that takes it off, in eV", "methods_and_checks": ["Molecular dynamics in r²SCAN in VASP, on few k-points, with each threshold found to within 3%. Where surfaces are compared, each has one site, chosen for its few bonds to the host, and beside a foreign atom if any is. It needn't be the easiest site. A group's atoms all get the same velocity, and the threshold for a recoil of just one of them could be quite different. A sample was searched again in other functionals. Three thresholds in r²SCAN were checked against electron-beam damage. A threshold's largest part is the energy to free an atom, which was checked by 24 elements' cohesive energies, without zero-point or spin–orbit terms. In r²SCAN those are a mean of 0.36 eV (6%) off, and the differences between elements 0.51 eV (25%), of which 94% have the right sign. The three thresholds meet the marks that were set beforehand, and those differences miss theirs, of 20%. Neither check has a surface of this sort, so it's unchecked."], "members": [{"member": "bare anatase TiO₂(001): Ti from atom 90, with 5 bonds to O", "note": "TiO leaves. After a weaker kick it comes back while moving fast sideways, and might then bounce off.", "r²SCAN": 21.3}, {"member": "bare anatase TiO₂(101): Ti from atom 132, with 5 bonds to O", "note": "TiO leaves.", "r²SCAN": 22.8}, {"member": "fluorinated anatase TiO₂(001), with 4.7 terminal F per nm²: TiF from atom 96, with 4 bonds to O", "note": "TiFO leaves.", "r²SCAN": 14.7}, {"member": "fluorinated anatase TiO₂(101), with 5.2 terminal F and 5.2 bridging F per nm²: TiF from atom 138, with 5 bonds to F and O", "note": "TiF₂ leaves.", "r²SCAN": 19.0}, {"member": "hydroxylated anatase TiO₂(001), with 4.7 terminal OH per nm²: Ti(OH) from atom 107, with 4 bonds to O", "note": "TiO(OH) leaves.", "r²SCAN": 15.9}]}, {"quantity": "the frozen removal energy, in eV", "methods_and_checks": ["In VASP, on few k-points. The energy to take the kicked atoms far away with every atom frozen, theirs and the slab's, as single points on the r²SCAN structure. The slab and the free atoms are each neutral, and each the lowest that a few starting spins led to. The other methods start from r²SCAN's electronic states, and only rVV10 has long-range dispersion. Nothing relaxes, so it's more than a desorption energy. It can't be measured."], "members": [{"member": "bare anatase TiO₂(001): Ti from atom 90, with 5 bonds to O", "r²SCAN": 20.75, "r²SCAN+rVV10": 20.98, "PBEsol": 21.41, "RPBE": 19.41, "HSE06": 20.64}, {"member": "bare anatase TiO₂(101): Ti from atom 132, with 5 bonds to O", "r²SCAN": 21.23, "r²SCAN+rVV10": 21.47, "PBEsol": 21.92, "RPBE": 19.85, "HSE06": 21.1}, {"member": "fluorinated anatase TiO₂(001), with 4.7 terminal F per nm²: TiF from atom 96, with 4 bonds to O", "r²SCAN": 16.64, "r²SCAN+rVV10": 16.89, "PBEsol": 16.91, "RPBE": 15.2, "HSE06": 16.29}, {"member": "fluorinated anatase TiO₂(101), with 5.2 terminal F and 5.2 bridging F per nm²: TiF from atom 138, with 5 bonds to F and O", "r²SCAN": 17.61, "r²SCAN+rVV10": 17.9, "PBEsol": 17.65, "RPBE": 15.82, "HSE06": 17.39}, {"member": "hydroxylated anatase TiO₂(001), with 4.7 terminal OH per nm²: Ti(OH) from atom 107, with 4 bonds to O", "r²SCAN": 17.2, "r²SCAN+rVV10": 17.5, "PBEsol": 17.45, "RPBE": 15.6, "HSE06": 16.9}], "agreement": {"margin": 0.1, "all methods": {"on_each_member's_sign": {"agree": 5, "disagree": 0}, "on_each_pair's_order": {"agree": 10, "disagree": 0}}, "r²SCAN+rVV10 against r²SCAN": {"on_each_member's_sign": {"agree": 5, "disagree": 0}, "on_each_pair's_order": {"agree": 10, "disagree": 0}, "mean_difference": 0.262, "mean_absolute_difference_as_percent_of_the_mean_size": 1.4, "mean_absolute_difference_in_changes_between_members_as_percent_of_their_mean_size": 1.5}, "PBEsol against r²SCAN": {"on_each_member's_sign": {"agree": 5, "disagree": 0}, "on_each_pair's_order": {"agree": 10, "disagree": 0}, "mean_difference": 0.382, "mean_absolute_difference_as_percent_of_the_mean_size": 2.0, "mean_absolute_difference_in_changes_between_members_as_percent_of_their_mean_size": 13.4}, "RPBE against r²SCAN": {"on_each_member's_sign": {"agree": 5, "disagree": 0}, "on_each_pair's_order": {"agree": 10, "disagree": 0}, "mean_difference": -1.51, "mean_absolute_difference_as_percent_of_the_mean_size": 8.1, "mean_absolute_difference_in_changes_between_members_as_percent_of_their_mean_size": 8.8}, "HSE06 against r²SCAN": {"on_each_member's_sign": {"agree": 5, "disagree": 0}, "on_each_pair's_order": {"agree": 10, "disagree": 0}, "mean_difference": -0.222, "mean_absolute_difference_as_percent_of_the_mean_size": 1.2, "mean_absolute_difference_in_changes_between_members_as_percent_of_their_mean_size": 5.1}}}]}